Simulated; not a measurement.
{"material": "amorphous SiO₂/largely crystalline HfO₂ with an oxide layer of 75% Ce and 25% V", "family": "dipole layers between amorphous silica and largely crystalline hafnia", "design": {"dopant": "V", "codopant": "Ce", "share": 75}, "added_cations_1e14_per_cm2": {"Ce": 5.44, "V": 1.81}, "method": "Learned potentials made this structure. NEP89 quenched the two films, and PET-MAD relaxed them, and then, with every mass set to 25 u, melted the middle of the stack at 5000 K, held it at 3200 K for 4.5 ps, cooled it to 1400 K in 9 ps and then to 100 K, and relaxed it. r²SCAN at 500 eV (PAW, Γ point, dipole correction) then relaxed it for up to 12 steps, towards 0.12 eV/Å. Atoms tagged 0 stayed where the potentials put them, and those tagged 2 moved as one body. The undoped stacks' and crystalline oxides' values were calculated beforehand in the DFT code, with the same PAW files. A threshold shift is the vacuum step of a blank, which is the same stack with a layer of HfO₂, less this stack's.", "check_against_measurements": "This method missed its check: for six elements, differences between mean shifts were 0.32 V off, where 0.25 was allowed and predicting no change gives 0.44. That supports a large change's direction, and not its size. The other quantities are unchecked. No measured shift was compared for Ce. No measured shift was compared for V.", "limits": "There is no silicon channel, gate metal or fixed charge, and the layer was put at the interface by hand. The potentials have no explicit long-range electrostatics. PET-MAD's energies favour large dipoles more than r²SCAN's do, so it probably exaggerates differences between layers. The slab's free faces can set its gap. The melt's height is fixed by an assumed volume for each oxide, which the added thickness mostly repeats.", "note": "This is one small glass. Its step scatters from glass to glass by 0.6 to 1.2 V, depending on the layer, so only the mean of many is a prediction. A state's shares are as the DFT code divides it among the atoms, and another division would give other shares.", "zero_of_the_shifts": "The blank only adds HfO₂ to HfO₂, which should shift nothing, yet its vacuum step lies 0.26 ± 0.05 V from that of the stack with no layer, for an unknown cause. So the zero of these shifts is unsure by about that much, and those from the blank were mostly more negative than the measured ones.", "threshold_shift_of_all_cells_V": {"mean": -0.461, "standard_error": 0.061, "cells": 122, "mean_from_the_stack_with_no_layer": -0.198}, "r2SCAN": {"vacuum_step_hafnia_less_silica_eV": -1.943, "slab_gap_eV": 1.823, "highest_filled_state_shares": {"Si": 0.02, "O": 0.9, "Hf": 0.0, "Ce": 0.07, "V": 0.01}, "lowest_empty_state_shares": {"Si": 0.0, "O": 0.03, "Hf": 0.0, "Ce": 0.97, "V": 0.0}, "threshold_shift_V": 0.091, "largest_force_left_eV_per_angstrom": 0.083, "dopants": {"Ce": {"effective_coordination_number": 4.29, "oxygen_bond_angstrom": 2.184, "share_of_its_oxygens_on_Si": 0.24, "share_of_its_oxygens_on_Hf": 0.56}, "V": {"effective_coordination_number": 3.94, "oxygen_bond_angstrom": 1.707, "share_of_its_oxygens_on_Si": 0.12, "share_of_its_oxygens_on_Hf": 0.5}}, "Si_O_Si_bridges": 43, "oxygens_on_one_Si": 10, "O_O_bonds": 0}, "structure_from_the_learned_potentials": {"cell_angstrom": [10.5, 10.5, 30.0], "elements": "Si Si Si O O O O O Si O O O O O O O O O Si O Si O O O Si O O O O O Si O Si O O Si Si O Si Si Si O O O Si O O O Si O O Si O Si Si O O O O O O O O Si O O O Si Si O Si Si Hf O O Hf Hf O Hf O O O O O O Hf O Hf O Hf Hf O O Hf Hf O O O O Hf O O Hf O O O O Hf Hf Hf O Hf O O O O O Hf O O O O O Hf O Hf Hf O Hf O O O Hf O Hf O O O O O Hf O O O O O O O O O O O Ce O O O O Ce O Ce Ce O O O V O V Ce Ce", "tags": "1010001100100101101101001010101101011000111101100110110100011001010110001221222122211212222212121222111211211122111121211121212211112222212111211111111111111111111111111", "positions_angstrom": [[5.337, 7.831, 11.663], [5.356, 6.507, 6.063], [5.43, 1.788, 9.402], [4.18, 5.397, 5.902], [1.628, 4.806, 5.831], [1.114, 8.47, 7.997], [4.573, 2.848, 10.256], [6.82, 3.921, 10.891], [8.049, 5.33, 6.275], [6.78, 2.412, 8.728], [9.705, 10.111, 12.524], [6.089, 2.103, 6.211], [2.906, 4.525, 8.126], [6.752, 4.357, 19.495], [0.042, 10.028, 6.199], [8.987, 2.558, 9.785], [6.698, 7.283, 12.375], [6.75, 5.894, 5.47], [3.363, 5.516, 9.32], [5.022, 9.321, 12.212], [1.043, 8.726, 6.405], [5.443, 7.996, 10.028], [2.514, 9.02, 5.846], [9.442, 9.755, 8.531], [0.023, 2.14, 9.533], [4.476, 9.098, 7.749], [4.316, 1.252, 12.596], [7.927, 3.803, 6.783], [1.806, 0.224, 12.598], [8.487, 1.21, 6.98], [8.41, 3.766, 10.743], [0.373, 1.177, 10.744], [0.017, 8.71, 9.155], [8.8, 3.448, 12.294], [3.513, 2.834, 6.19], [2.741, 1.579, 12.873], [8.381, 10.416, 13.485], [0.571, 7.324, 5.745], [4.574, 1.642, 6.563], [4.758, 7.742, 8.583], [1.84, 1.67, 15.85], [7.009, 0.418, 12.742], [5.797, 0.616, 10.447], [1.592, 5.421, 14.329], [0.358, 5.767, 6.184], [0.934, 3.435, 9.765], [0.733, 9.183, 10.539], [5.62, 6.753, 7.646], [9.351, 6.058, 8.709], [2.229, 2.856, 12.0], [8.924, 5.067, 9.908], [4.083, 9.208, 6.169], [4.875, 5.318, 9.89], [1.532, 4.035, 11.136], [9.804, 0.37, 7.403], [9.694, 7.397, 9.514], [4.896, 7.964, 5.444], [0.142, 5.61, 7.804], [4.504, 1.344, 8.167], [8.849, 1.122, 14.447], [8.272, 3.75, 16.521], [0.369, 1.413, 8.107], [4.37, 0.25, 5.745], [5.242, 4.151, 10.968], [9.456, 5.36, 5.448], [2.476, 5.229, 10.621], [3.315, 7.041, 8.75], [0.529, 10.373, 11.619], [5.531, 0.314, 12.024], [8.207, 6.273, 7.596], [3.06, 4.377, 6.503], [7.349, 2.369, 7.192], [7.42, 7.051, 14.234], [9.944, 5.239, 24.5], [6.448, 8.046, 24.555], [8.293, 10.484, 20.241], [1.198, 9.197, 24.124], [9.946, 10.489, 24.501], [8.195, 3.946, 24.129], [2.898, 1.004, 20.8], [1.196, 7.727, 22.734], [1.194, 5.202, 22.542], [2.945, 5.239, 24.495], [2.574, 8.001, 15.083], [1.172, 6.516, 18.795], [2.946, 1.363, 23.025], [1.097, 1.23, 18.836], [8.198, 9.196, 24.128], [6.443, 2.796, 24.556], [6.445, 1.36, 23.031], [1.196, 3.947, 24.124], [8.194, 2.475, 22.742], [9.936, 1.159, 20.91], [2.947, 6.613, 23.025], [8.217, 5.591, 20.32], [4.704, 10.452, 22.543], [6.441, 1.19, 20.942], [2.947, 8.049, 24.551], [4.701, 5.203, 22.544], [4.696, 3.947, 24.126], [6.334, 10.283, 16.787], [2.942, 6.123, 20.753], [1.032, 10.426, 20.391], [8.197, 7.726, 22.74], [9.891, 9.168, 20.485], [8.624, 9.508, 18.392], [8.195, 5.2, 22.545], [2.98, 7.584, 18.886], [10.091, 8.024, 18.73], [5.178, 1.262, 16.204], [4.699, 7.727, 22.737], [9.944, 1.361, 23.028], [3.574, 8.748, 20.328], [9.696, 4.238, 19.717], [10.314, 8.084, 16.7], [6.435, 6.405, 20.978], [8.195, 10.45, 22.546], [6.23, 2.425, 19.279], [6.445, 5.237, 24.503], [6.657, 5.15, 14.491], [1.748, 3.736, 19.183], [4.726, 4.318, 12.474], [1.194, 10.452, 22.541], [2.934, 2.144, 18.984], [9.949, 8.048, 24.552], [4.816, 10.228, 20.49], [4.7, 9.197, 24.126], [1.194, 2.476, 22.734], [1.049, 5.212, 20.311], [1.22, 0.176, 15.754], [4.386, 3.358, 19.946], [9.997, 6.468, 20.932], [6.447, 6.61, 23.029], [4.697, 2.477, 22.736], [9.945, 6.612, 23.027], [6.446, 10.487, 24.504], [2.947, 10.489, 24.494], [6.518, 9.301, 19.968], [2.944, 2.799, 24.549], [7.18, 7.018, 16.315], [4.852, 5.283, 20.34], [6.192, 2.319, 14.918], [9.946, 2.798, 24.553], [4.077, 8.484, 17.331], [5.222, 7.711, 14.765], [1.427, 9.041, 18.928], [8.089, 1.627, 18.941], [0.437, 4.879, 11.988], [0.611, 7.576, 13.124], [4.094, 6.956, 12.222], [2.522, 2.054, 14.412], [0.659, 2.66, 16.374], [6.766, 8.514, 17.803], [4.652, 6.331, 18.695], [4.125, 10.309, 15.15], [4.719, 0.922, 18.877], [3.117, 1.796, 16.908], [9.956, 2.748, 18.138], [4.38, 5.074, 15.903], [6.301, 4.873, 16.681], [8.07, 3.178, 14.316], [8.363, 6.86, 18.829], [5.621, 2.85, 17.441], [8.306, 8.983, 14.285], [4.026, 8.666, 15.566], [9.205, 5.968, 14.103], [0.327, 5.944, 13.39], [0.366, 8.938, 14.987], [3.998, 5.716, 13.935]]}, "structure_after_r2SCAN": {"cell_angstrom": [10.5, 10.5, 30.0], "elements": "Si Si Si O O O O O Si O O O O O O O O O Si O Si O O O Si O O O O O Si O Si O O Si Si O Si Si Si O O O Si O O O Si O O Si O Si Si O O O O O O O O Si O O O Si Si O Si Si Hf O O Hf Hf O Hf O O O O O O Hf O Hf O Hf Hf O O Hf Hf O O O O Hf O O Hf O O O O Hf Hf Hf O Hf O O O O O Hf O O O O O Hf O Hf Hf O Hf O O O Hf O Hf O O O O O Hf O O O O O O O O O O O Ce O O O O Ce O Ce Ce O O O V O V Ce Ce", "tags": "1010001100100101101101001010101101011000111101100110110100011001010110001221222122211212222212121222111211211122111121211121212211112222212111211111111111111111111111111", "positions_angstrom": [[5.445, 7.837, 11.604], [5.356, 6.507, 6.063], [5.459, 1.754, 9.384], [4.18, 5.397, 5.902], [1.628, 4.806, 5.831], [1.114, 8.47, 7.997], [4.624, 2.811, 10.257], [6.865, 3.91, 10.93], [8.049, 5.33, 6.275], [6.78, 2.412, 8.728], [9.936, 10.101, 12.639], [6.089, 2.103, 6.211], [2.906, 4.525, 8.126], [7.214, 4.617, 19.199], [0.042, 10.028, 6.199], [8.987, 2.556, 9.737], [6.82, 7.25, 12.256], [6.75, 5.894, 5.47], [3.398, 5.514, 9.298], [5.194, 9.313, 12.208], [1.043, 8.726, 6.405], [5.5, 8.009, 9.986], [2.514, 9.02, 5.846], [9.442, 9.755, 8.531], [0.026, 2.142, 9.524], [4.476, 9.098, 7.749], [4.516, 1.252, 12.477], [7.927, 3.803, 6.783], [1.999, 0.233, 12.473], [8.487, 1.21, 6.98], [8.443, 3.756, 10.712], [0.337, 1.198, 10.767], [0.017, 8.71, 9.155], [8.924, 3.448, 12.234], [3.513, 2.834, 6.19], [2.95, 1.584, 12.712], [8.543, 10.457, 13.498], [0.571, 7.324, 5.745], [4.574, 1.642, 6.563], [4.758, 7.742, 8.583], [2.182, 1.781, 15.687], [7.22, 0.374, 12.636], [5.916, 0.564, 10.371], [1.652, 5.508, 14.402], [0.358, 5.767, 6.184], [0.927, 3.447, 9.746], [0.772, 9.2, 10.513], [5.62, 6.753, 7.646], [9.351, 6.058, 8.709], [2.357, 2.818, 11.848], [8.943, 5.071, 9.911], [4.083, 9.208, 6.169], [4.916, 5.284, 9.847], [1.6, 4.02, 11.085], [9.804, 0.37, 7.403], [9.699, 7.396, 9.524], [4.896, 7.964, 5.444], [0.142, 5.61, 7.804], [4.504, 1.344, 8.167], [8.994, 1.183, 14.434], [8.782, 3.778, 16.465], [0.369, 1.413, 8.107], [4.37, 0.25, 5.745], [5.284, 4.129, 10.936], [9.456, 5.36, 5.448], [2.515, 5.242, 10.605], [3.315, 7.041, 8.75], [0.651, 10.392, 11.59], [5.725, 0.289, 11.955], [8.207, 6.273, 7.596], [3.06, 4.377, 6.503], [7.349, 2.369, 7.192], [7.573, 7.084, 14.095], [10.429, 5.518, 24.236], [6.932, 8.324, 24.291], [8.784, 10.782, 20.038], [1.682, 9.476, 23.86], [10.431, 10.768, 24.237], [8.68, 4.225, 23.865], [3.392, 1.224, 20.534], [1.681, 8.006, 22.47], [1.679, 5.481, 22.278], [3.43, 5.518, 24.232], [2.817, 8.134, 14.943], [1.647, 6.729, 18.554], [3.431, 1.642, 22.762], [1.56, 1.5, 18.6], [8.683, 9.475, 23.865], [6.928, 3.075, 24.292], [6.93, 1.639, 22.767], [1.68, 4.226, 23.86], [8.678, 2.754, 22.478], [10.409, 1.472, 20.667], [3.432, 6.892, 22.762], [8.675, 5.853, 20.056], [5.189, 10.731, 22.279], [6.916, 1.474, 20.679], [3.432, 8.328, 24.287], [5.186, 5.482, 22.28], [5.181, 4.225, 23.862], [6.862, 10.645, 16.569], [3.427, 6.389, 20.508], [1.493, 10.739, 20.149], [8.681, 8.005, 22.476], [10.367, 9.452, 20.361], [9.297, 9.858, 18.202], [8.68, 5.478, 22.282], [3.461, 7.772, 18.689], [10.612, 8.219, 18.713], [5.5, 1.43, 16.008], [5.183, 8.006, 22.474], [10.428, 1.639, 22.764], [4.24, 8.921, 20.035], [10.168, 4.529, 19.479], [10.594, 8.222, 16.595], [6.889, 6.648, 20.711], [8.68, 10.729, 22.282], [6.698, 2.67, 18.976], [6.93, 5.516, 24.239], [6.776, 5.229, 14.504], [2.315, 4.018, 18.981], [4.742, 4.336, 12.429], [1.679, 10.731, 22.278], [3.386, 2.384, 18.75], [10.434, 8.327, 24.288], [5.339, 10.485, 20.208], [5.184, 9.476, 23.862], [1.678, 2.754, 22.47], [1.51, 5.426, 20.06], [1.586, 0.274, 15.689], [4.904, 3.56, 19.738], [10.474, 6.794, 20.626], [6.932, 6.889, 22.766], [5.181, 2.756, 22.472], [10.43, 6.89, 22.763], [6.931, 10.766, 24.24], [3.432, 10.768, 24.23], [7.059, 9.615, 19.627], [3.429, 3.078, 24.286], [7.44, 7.134, 16.193], [5.315, 5.479, 20.131], [6.385, 2.374, 14.59], [10.431, 3.077, 24.289], [4.485, 8.636, 17.111], [5.45, 7.695, 14.634], [1.938, 9.241, 18.817], [8.537, 1.873, 18.702], [0.574, 4.835, 12.046], [0.73, 7.603, 13.08], [4.168, 7.002, 12.143], [2.809, 2.108, 14.232], [1.028, 2.828, 16.095], [7.535, 8.905, 17.452], [5.047, 6.385, 18.391], [4.535, 10.391, 14.986], [5.19, 1.161, 18.574], [3.489, 1.969, 16.689], [10.266, 3.027, 17.794], [4.382, 5.219, 15.83], [6.287, 5.269, 16.646], [8.273, 3.289, 14.279], [8.797, 7.193, 18.63], [6.028, 3.102, 17.147], [8.412, 9.027, 14.309], [4.32, 8.759, 15.382], [9.306, 5.934, 14.024], [0.444, 5.975, 13.374], [0.657, 9.066, 14.888], [4.017, 5.761, 13.837]]}, "run_times": ["melt and quench of 2 cells with the learned potential PET-MAD, 64 runs (169 atoms): 2,076 to 7,426 s each on 4 vCPUs (AMD EPYC, Intel Xeon).", "r²SCAN relaxation, 126 runs (169 atoms): 527 to 4,284 s each on 16 vCPUs (AMD EPYC, Intel Xeon).", "HSE06 single point, 4 runs (169 atoms): 1,064 to 1,341 s each on 16 vCPUs (AMD EPYC, Intel Xeon).", "r²SCAN relaxation, with no result as it passed its time limit: 21,604 s on 16 vCPUs (Intel Xeon)."]}